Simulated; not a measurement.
{"formula": "CuInTe2", "space_group": "I-42d", "property": "the electronic and static permittivities, Born charges and optical vibrations at Γ", "method": {"name": "the dielectric response, starting from the crystal as relaxed in r²SCAN0", "program": "our DFT code", "as_run": ["Our DFT code calculated the response to a field and the vibrations at Γ by perturbation theory in r²SCAN0, for the relaxed crystal. The force constants come from a coarser k-mesh than usual, and are corrected by the change that r²SCAN shows between the two."], "in_general": "Perturbation theory gives the electronic permittivity and, except in most magnets, the Born charges. Where it can't take the ground state's functional, another stands in. Harmonic vibrations give the ions' part. Against measurements, r²SCAN's electronic permittivity was typically 5% off (HSE06's 2%), at worst 31% high or 66% low, and the top frequency 3%. Across 120 crystals, r²SCAN's static permittivity was typically 4% off below 20, and 21% above. Our DFT code gives the electrons' response and force constants. A repeat uses VASP. Our own scripts take slopes where runs give only forces or Berry phases, impose symmetry and sum rules, find the modes, and apply Gonze and Lee's formulas."}, "notes": ["Our DFT code calculated the response to a field and the vibrations at Γ by perturbation theory in r²SCAN0, for the relaxed crystal. The force constants come from a coarser k-mesh than usual, and are corrected by the change that r²SCAN shows between the two."], "caution": "Some of these results are doubtful; see the notes after them.", "structure": {"cell": {"a": 6.218, "c": 12.459}, "sites": [["Cu", "4a", 0, 0, 0], ["In", "4b", 0, 0, 0.5], ["Te", "8d", 0.2233, 0.25, 0.125]], "relaxed_in": "r²SCAN0", "starting_structure": "a measured one from the Crystallography Open Database"}, "values": {"electronic_permittivity": null, "static_permittivity": null, "refractive_index": null, "birefringence": null, "lowest_optical_vibration_at_Γ_in_cm⁻¹": null, "highest_vibration_at_Γ_without_the_longitudinal_shift_in_cm⁻¹": null, "highest_vibration_at_Γ_with_the_longitudinal_shift_in_cm⁻¹": null}, "notes_on_the_results": {"notes": ["This tool's values are printed only as calculated, and are too unsure to count as results. The response to a field didn't converge with the k-points of our usual mesh, nor with those of a finer one.", "Electronic permittivity ε∞, with the ions held: 8.20 in the plane of a and b and 8.07 along c, with a mean of 8.16. Well below the gap and above the vibrations, the mean gives a refractive index of 2.856, and the birefringence is 0.022, with the lower index for a field along c.", "Born charges in e, as means over directions: Cu +0.93, In +2.76, Te −1.85 (principal values −2.39, −1.64 and −1.51).", "Static permittivity, with the ions free and the cell held: 10.2 in the plane of a and b and 10.8 along c, with a mean of 10.4. Of the 2.22 that the ions add to the mean, 0.71 comes from the vibration at 173 cm⁻¹ (kinetic energy 50% Te and 49% In), 0.45 from that at 158 cm⁻¹ (53% Cu and 38% Te) and 0.30 from that at 154 cm⁻¹ (53% Cu and 46% Te). The lowest vibration that adds 0.1 or more is at 64 cm⁻¹ (41% Te, 31% In and 28% Cu), and adds 0.20. The polar vibrations' mean frequency, weighted by what each adds and taken over inverse squares, is 130 cm⁻¹.", "Optical vibrations at Γ, without the longitudinal shift, in cm⁻¹: 53* (×2), 64*, 68* (×2), 72, 128, 129* (×2), 132, 143, 144, 154* (×2), 158*, 173* (×2), 173*, 175* (×2), 178. Those marked * are infrared-active. The lowest one's kinetic energy is 48% Te, 29% In and 23% Cu, and the highest one's 52% Te and 46% In. With the field that a long polar wave brings, the highest frequency in any direction is 189 cm⁻¹, and that vibration's kinetic energy is 54% In and 42% Te."], "on_the_method": {"caveats": ["This tool's values are printed only as calculated, and are too unsure to count as results."]}}, "run_times": {"this_calculation": ["Our DFT code, r²SCAN0 DFPT Γ-point phonons with their ground state (8 atoms, 16 k-points): 5.2 min on 16 vCPUs (AMD EPYC).", "Our DFT code, r²SCAN DFPT Γ-point phonons with their ground state (8 atoms, 16 k-points): 1.9 min on 4 vCPUs (Intel Xeon).", "Our DFT code, r²SCAN DFPT Γ-point phonons with their ground state (8 atoms, 147 k-points): 7.3 min on 16 vCPUs (AMD EPYC).", "Our DFT code, r²SCAN0 single point (8 atoms, 32 k-points): 72 s on 16 vCPUs (Intel Xeon).", "Our DFT code, r²SCAN0 DFPT permittivity and Born charges with their ground state (8 atoms, 32 k-points): 16 min on 16 vCPUs (AMD EPYC).", "Our DFT code, r²SCAN0 DFPT permittivity and Born charges with their ground state (8 atoms, 147 k-points): 7.9 h on 32 vCPUs (AMD EPYC).", "Together these used 261 vCPU-hours."]}}